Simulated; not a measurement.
{"formula": "Y2Ru3Ge5", "space_group": "Ibam", "property": "Seebeck coefficient against doping and temperature", "of": {"carriers": "electrons"}, "method": {"name": "Boltzmann equation at a constant relaxation time, on r²SCAN's bands with spin–orbit coupling", "program": "The DFT code and BoltzTraP2 26.3.1", "known_error": "In our tests on six undoped semimetals at 300 K, it had the wrong sign in four, and missed the measured coefficients by 9 to 177 μV/K. In later tests with the DFT code on ScAs and WSi₂, whose bands overlap by over 1 eV, it had the right signs, and missed their small coefficients by up to 7 μV/K. Our only test on a doped crystal whose bands overlap by over 0.1 eV in r²SCAN was Cu₃SbSe₄, which is really a semiconductor, and there it missed measured coefficients by up to 340 μV/K."}, "notes": ["BoltzTraP2 interpolated the bands from 722 k-points that symmetry leaves distinct, and misses further points near the edges by about 3 meV.", "Each mass is that of one parabolic band with as many electrons and the same conductivity or Seebeck coefficient. Those are of the electrons alone, and count the undoped crystal's own among them.", "The values without an axis are for grains of all orientations side by side.", "While one sign of carrier conducts, the coefficient depends on how the relaxation time changes with energy, and not on its length. The second set of values has scattering in proportion to the density of states, which in doped crystals missed measurements by more, nearly always falling short, and sometimes had the wrong sign. Among undoped semimetals it had the measured sign in CoSi, NbP, NbAs, TaAs and ScAs, but on r²SCAN's bands not in Fe₂VAl.", "Doping only moves the Fermi level in the static crystal's bands, which is crude at 10²¹ per cm³. Phonon drag and polarons are left out, and whether the crystal can be so doped or so heated isn't calculated."], "caution": "Some of these results are doubtful; see the notes after them.", "structure": {"cell": {"a": 9.82, "b": 12.41, "c": 5.753}, "sites": [["Y", "8j", 0.2311, 0.3613, 0], ["Ru", "4a", 0, 0, 0.25], ["Ru", "8j", 0.0923, 0.6469, 0], ["Ge", "4b", 0.5, 0, 0.25], ["Ge", "8g", 0, 0.208, 0.25], ["Ge", "8j", 0.1741, 0.0889, 0]], "relaxed_in": "r²SCAN", "starting_structure": "a calculated one from the Materials Project"}, "values": {"net_doping_per_cm3": [1e+18, 1e+19, 1e+20, 1e+21], "seebeck_coefficient_microvolt_per_K": {"300 K": [6, 5, -7, -19], "600 K": [9, 9, 4, -16], "900 K": [10, 9, 8, -5]}, "seebeck_coefficient_with_scattering_by_density_of_states_microvolt_per_K": {"300 K": [0, 1, 4, 12], "600 K": [1, 1, 4, 24], "900 K": [2, 2, 4, 24]}, "seebeck_coefficient_by_axis_microvolt_per_K": {"a": {"300 K": [4, 2, -18, -16], "600 K": [10, 9, 4, -14], "900 K": [15, 15, 13, -1]}, "b": {"300 K": [-10, -11, -23, -22], "600 K": [3, 2, -5, -33], "900 K": [5, 4, 0, -35]}, "c": {"300 K": [10, 10, 1, -20], "600 K": [10, 10, 6, -14], "900 K": [7, 7, 6, -1]}}, "conductivity_over_relaxation_time_1e18_per_ohm_m_s": {"300 K": [38, 38, 38, 56], "600 K": [47, 47, 47, 52], "900 K": [52, 51, 51, 52]}, "conductivity_over_relaxation_time_by_axis_1e18_per_ohm_m_s": {"a": {"300 K": [33, 33, 34, 57], "600 K": [44, 44, 44, 50], "900 K": [50, 50, 50, 50]}, "b": {"300 K": [12, 12, 12, 20], "600 K": [15, 15, 15, 18], "900 K": [18, 18, 18, 19]}, "c": {"300 K": [69, 69, 69, 90], "600 K": [81, 81, 81, 87], "900 K": [87, 87, 86, 87]}}, "undoped_seebeck_coefficient_microvolt_per_K": {"300 K": 7, "600 K": 9, "900 K": 10}, "undoped_seebeck_coefficient_with_scattering_by_density_of_states_microvolt_per_K": {"300 K": 0, "600 K": 1, "900 K": 2}, "undoped_seebeck_coefficient_by_axis_microvolt_per_K": {"a": {"300 K": 4, "600 K": 10, "900 K": 15}, "b": {"300 K": -10, "600 K": 3, "900 K": 5}, "c": {"300 K": 10, "600 K": 10, "900 K": 7}}, "undoped_conductivity_over_relaxation_time_1e18_per_ohm_m_s": {"300 K": 38, "600 K": 47, "900 K": 52}, "undoped_conductivity_over_relaxation_time_by_axis_1e18_per_ohm_m_s": {"a": {"300 K": 33, "600 K": 44, "900 K": 50}, "b": {"300 K": 12, "600 K": 15, "900 K": 18}, "c": {"300 K": 69, "600 K": 81, "900 K": 87}}, "undoped_carriers_of_each_sign_per_cm3": {"300 K": 1.9e+20, "600 K": 3.6e+20, "900 K": 6.2e+20}, "fermi_level_above_the_conduction_band_bottom_eV": {"300 K": [0.14, 0.14, 0.16, 0.26], "600 K": [0.15, 0.15, 0.16, 0.24], "900 K": [0.15, 0.15, 0.16, 0.23]}, "conductivity_mass_in_electron_masses": {"300 K": [0.36, 0.36, 0.37, 0.58], "600 K": [0.51, 0.52, 0.53, 0.74], "900 K": [0.77, 0.78, 0.79, 1.0]}, "seebeck_mass_in_electron_masses": {"300 K": [1.4, 1.4, 1.5, 1.1], "600 K": [1.3, 1.3, 1.3, 1.1], "900 K": [1.3, 1.3, 1.3, 1.1]}, "highest_power_factor_over_relaxation_time_1e10_W_per_m_K2_s": {"300 K": 3.8, "600 K": 1.4, "900 K": 0.12}, "doping_at_that_power_factor_per_cm3": {"300 K": 5e+20, "600 K": 1e+21, "900 K": 1e+21}, "seebeck_coefficient_at_that_power_factor_microvolt_per_K": {"300 K": -29, "600 K": -17, "900 K": -5}, "overlap_of_these_bands_eV": 0.35}, "ground_state": {"method": "r²SCAN", "program": "dft", "energy_above_hull_meV_per_atom": 0, "magnetic_order": "none"}, "notes_on_the_results": {"notes": ["The undoped crystal's own electrons and holes change the coefficient by 10 μV/K or more up to 10²¹ per cm³ at 300 K, up to 10²¹ at 600 K and up to 10²¹ at 900 K, and the second set's often at heavier doping and lower temperature too. Those values, of which some even have their sign reversed, hang on the overlap, and on giving electrons and holes the same relaxation time. HSE06 gives these bands no gap.", "The bands have an overlap of 0.35 eV, against an overlap of 0.39 eV without spin–orbit coupling. A narrow gap or an overlap can change much with the method, and these results with it.", "Within 0.3 eV of their bottom, the conduction bands have minima at a point near k = (0.01, 0, 0.35) (2 valleys) and at a point near k = (0.72, 0.11, 0.39) (4 valleys, 0.12 eV higher). Here k is in the reciprocal axes of the conventional cell. Valleys with a barrier of under 15 meV between them count as one.", "If the real crystal has a gap, even HSE06 may leave it too narrow or closed, since the structure was relaxed without one, which can move the bonds that set it.", "The undoped values hang on the overlap, and the coefficient above all on the assumption that electrons and holes have the same relaxation time.", "The highest power factor is sought among the dopings of 10¹⁷ to 10²¹ per cm³ that give the coefficient the carriers' own sign, and leave the Fermi level within 0.5 eV of the overlap. At 900 K it is still rising at one of those limits. At 300, 600 and 900 K its coefficient is under 100 μV/K in size, so the carriers' own conduction of heat would leave a poor thermoelectric.", "The remaining notes are on the crystal's structure and ground state.", "Learned potentials relaxed some other structures of this formula and put them higher, and DFT didn't calculate them, so one may still be lower."]}, "run_times": {"this_property": ["r²SCAN+SOC single point with band energies, 7 runs (20 atoms, 192 k-points): from 2.0 min (bands at 30 k-points) to 3.7 min (bands at 133 k-points) on 16 vCPUs (Intel Xeon), summing to 21 min.", "BoltzTraP2, band interpolation and Boltzmann transport (20 atoms, 17 bands, 722 irreducible k-points): 17 s on 4 vCPUs (AMD EPYC).", "BoltzTraP2, band interpolation and search for valleys (20 atoms, 17 bands, 722 irreducible k-points): 12 s on 4 vCPUs (AMD EPYC).", "Together these used 5.6 vCPU-hours."]}}